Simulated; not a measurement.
{"formula": "K3CmV2O8", "space_group": "P2_1/m", "property": "relaxed structure and formation energy", "method": {"name": "r²SCAN", "program": "dft", "known_error": "On compounds of Pa to Cm in our tests, with or without rVV10, it missed over 50 measured formation enthalpies by 0.07 to 0.08 eV per atom and 147 volumes by 2.2% on average."}, "notes": ["DFT took every step of the relaxation. No distortion of lower symmetry was looked for, except any that an order of spins or orbitals brings, so the crystal may be unstable against one.", "The values with spin–orbit coupling rest on a further run, with no atom moved and the spins started along c. All the others leave it out. With Pa to Cm we haven't tested the coupling's effect on the formation energy against measurement, and it can differ much between functionals and between programs.", "The hull is built from a list of measured and predicted phases of these elements, in the same method. Most of those were relaxed by a learned potential and then loosely by DFT, which in a few left the potential's cell as it was.", "In our tests the cohesive energies of 22 transition metals missed by 0.4 eV per atom on average, and a compound carries its elements' errors in proportion.", "In our tests the cohesive energies of Th to Cm missed by up to 1 eV per atom.", "The density takes Cm's mass number as 247.", "A label such as K1 counts that element's sites, in the structure's order.", "The formation energy is relative to bcc K, antiferromagnetic distorted double hcp Cm, bcc V and O₂ molecules.", "Nearly all the compounds of Cm from which the hull is built are copies of like elements' compounds, so a missing competing phase is likelier than usual.", "Curium has no stable isotope, so this crystal is radioactive.", "In a wide-gap oxide of Ti, V, Nb, Ta, Mo or W, the gap in r²SCAN is typically 0 to 15% below the measured edge of absorption, by our tests.", "With spin–orbit coupling a gap in r²SCAN is usually too narrow, so it needn't be nearer the real one than the gap without.", "r²SCAN can choose the wrong magnetic order, or give one to a crystal that really has none."], "caution": "Some of these results are doubtful; see the notes after them.", "values": {"formation_energy_eV_per_atom": -2.754, "energy_above_hull_meV_per_atom": 0, "cohesive_energy_eV_per_atom": 5.5, "band_gap_eV": 3.47, "gap_is_direct": false, "least_direct_gap_eV": 3.51, "density_g_per_cm3": 4.49, "volume_Å3_per_atom": 15.69, "magnetic_order": "antiferromagnetic", "kind_of_order_is_decided_in_this_method": false, "net_moment_μB_per_formula_unit": 0.0, "formation_energy_with_spin_orbit_eV_per_atom": -2.748, "band_gap_with_spin_orbit_eV": 2.87, "dimensions_of_bonding": 3, "is_polar": false, "nearest_neighbours_Å": {"V–O": 1.67, "Cm–O": 2.32, "K–O": 2.56}, "neighbours": {"K1": "9 O at 2.71 to 3.13 Å", "K2": "10 O at 2.63 to 3.10 Å", "K3": "11 O (1 at 2.56 and 10 at 3.01 to 3.33 Å) and 2 V at 3.34 and 3.37 Å", "Cm": "7 O at 2.32 to 2.62 Å", "V1 and V2": "4 O at 1.67 to 1.72 Å [VO₄ tetrahedron, angles 104 to 111°]", "O1, O3 and O5": "1 V at 1.71 to 1.72 Å, 1 Cm at 2.41 to 2.62 Å and 4 K at 2.71 to 3.33 Å", "O2": "1 V at 1.69 Å, 1 Cm at 2.47 Å and 1 K at 2.56 Å", "O4": "1 V at 1.67 Å and 5 K at 2.63 to 3.25 Å", "O6": "1 V at 1.72 Å, 1 Cm at 2.32 Å and 4 K at 2.91 to 3.21 Å"}, "shortest_distances_of_other_pairs_Å": {"Cm–V": 3.21, "K–V": 3.22, "K–K": 3.57, "K–Cm": 3.87}, "lowest_mixture_of_other_formulas": [{"formula": "K3VO4", "space_group": "Pnma", "share_of_atoms": 0.571, "formation_energy_eV_per_atom": -2.372, "structure_is_by_analogy": true}, {"formula": "CmVO4", "space_group": "I4_1/amd", "share_of_atoms": 0.429, "formation_energy_eV_per_atom": -3.172, "structure_is_by_analogy": true}], "energy_above_that_mixture_meV_per_atom": -39}, "structure": {"cell": {"a": 7.517, "b": 5.924, "c": 9.869, "beta": 90.72}, "sites": [["K", "2e", 0.0043, 0.25, 0.1915], ["K", "2e", 0.3123, 0.25, 0.9195], ["K", "2e", 0.8647, 0.25, 0.5854], ["Cm", "2e", 0.5075, 0.25, 0.2905], ["V", "2e", 0.3086, 0.25, 0.5761], ["V", "2e", 0.7401, 0.25, 0.9124], ["O", "2e", 0.206, 0.25, 0.4207], ["O", "2e", 0.5283, 0.25, 0.54], ["O", "2e", 0.6703, 0.25, 0.0775], ["O", "2e", 0.9625, 0.25, 0.9067], ["O", "4f", 0.2539, 0.0129, 0.6669], ["O", "4f", 0.3399, 0.5123, 0.1687]], "relaxed_in": "r²SCAN", "before_relaxation": {"source": "a guess, made by putting other elements into another crystal's structure, with its cell estimated from like compounds, by learned potentials and a fit to DFT's volumes", "space_group": "P2_1/m", "cell": {"a": 7.606, "b": 5.994, "c": 9.942, "beta": 90.98}, "sites": [["K", "2e", 0.0049, 0.25, 0.1916], ["K", "2e", 0.3152, 0.25, 0.9195], ["K", "2e", 0.8536, 0.25, 0.5784], ["Cm", "2e", 0.507, 0.25, 0.2887], ["V", "2e", 0.302, 0.25, 0.5772], ["V", "2e", 0.7457, 0.25, 0.9128], ["O", "2e", 0.1992, 0.25, 0.4224], ["O", "2e", 0.5197, 0.25, 0.5396], ["O", "2e", 0.6722, 0.25, 0.0763], ["O", "2e", 0.9668, 0.25, 0.9109], ["O", "4f", 0.2522, 0.0112, 0.6667], ["O", "4f", 0.3337, 0.5123, 0.1682]]}}, "notes_on_the_results": {"notes": ["The lowest orders that were compared lie within 1 meV per magnetic atom of each other, so in this method the crystal would order only below about 10 K, if at all, unless other pairs of spins couple more strongly.", "Through its 7 O, Cm shares an edge with 1 V, and corners with 5 V. Through its 4 O, V1 shares an edge with 1 Cm, and corners with 2 Cm. Through its 4 O, V2 shares corners with 3 Cm. That count leaves out K.", "The relaxed crystal is itself among the listed phases, one built by analogy with a form of K₃NdV₂O₈.", "The magnetic order is undecided, since the lowest states are too close to rank with confidence.", "The band gap is indirect, from the zone-boundary point k = (0.5, 0.5, −0.5) to the zone-boundary point k = (0.5, 0, −0.5). The least direct gap lies at the zone-boundary point k = (0.5, 0, −0.5). Here k is in the reciprocal axes of the conventional cell."]}, "run_times": {"relaxation_and_ground_state": ["r²SCAN single point, 11 runs (spin-polarised): from 16 s (56 atoms, 8 k-points, light settings) to 69 s (28 atoms, 90 k-points) on 16 vCPUs, summing to 5.7 min.", "r²SCAN single point, 4 runs (28 atoms, spin-polarised, light settings): from 35 s (18 k-points) to 70 s (16 k-points) on 4 vCPUs (Intel Xeon), summing to 3.1 min.", "r²SCAN relaxation (28 atoms, 24 k-points, spin-polarised, 8 steps): 2.9 min on 16 vCPUs (Intel Xeon).", "r²SCAN single point with band energies, 3 runs (28 atoms, spin-polarised): from 37 s (18 k-points, bands at 13 k-points) to 2.9 min (90 k-points, bands at 73 k-points) on 16 vCPUs (Intel Xeon), summing to 6.0 min.", "r²SCAN+SOC single point with band energies, 2 runs (28 atoms, 18 k-points): 3.5 min (bands at 13 k-points) and 78 min (with a search for the band edges over many further k-points) on 16 vCPUs (Intel Xeon).", "Together these used 26 vCPU-hours."]}}